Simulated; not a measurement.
{"formula": "V3Mo2Ru", "space_group": "P4/mmm", "property": "relaxed structure and formation energy", "method": {"name": "r²SCAN", "program": "dft", "known_error": "On alloys and other crystals with few anions or none in our tests, it missed measured formation enthalpies by 0.05 eV per atom and volumes by 1.5% on average. Its competing phases and elements may have used any of our builds. Put on one zero, their energies agreed within 0.13 meV per atom in nine of ten, but about one magnetic run in fifty ended in another state."}, "notes": ["A learned potential took the relaxation's first steps, and DFT finished it. No distortion of lower symmetry was looked for, except any that an order of spins or orbitals brings, so the crystal may be unstable against one.", "The hull is built from a list of measured and predicted phases of these elements, in the same method. Most of those were relaxed by a learned potential and then loosely by DFT, which in a few left the potential's cell as it was.", "In our tests the cohesive energies of 22 transition metals missed by 0.4 eV per atom on average, and a compound carries its elements' errors in proportion.", "The states at the Fermi level are averaged over about 0.1 eV.", "A label such as V1 counts that element's sites, in the structure's order.", "The formation energy is relative to bcc V, bcc Mo and hcp Ru."], "structure": {"cell": {"a": 3.03, "c": 9.142}, "sites": [["V", "1a", 0, 0, 0], ["V", "2g", 0, 0, 0.3343], ["Mo", "2h", 0.5, 0.5, 0.1691], ["Ru", "1d", 0.5, 0.5, 0.5]], "relaxed_in": "r²SCAN", "before_relaxation": {"source": "a calculated one from the Alexandria database", "space_group": "P4/mmm", "cell": {"a": 3.05, "c": 9.198}, "sites": [["V", "1a", 0, 0, 0], ["V", "2g", 0, 0, 0.3336], ["Mo", "2h", 0.5, 0.5, 0.1688], ["Ru", "1d", 0.5, 0.5, 0.5]]}}, "values": {"formation_energy_eV_per_atom": -0.236, "energy_above_hull_meV_per_atom": 25, "cohesive_energy_eV_per_atom": 5.5, "band_gap_eV": 0.0, "states_at_fermi_level_per_eV_per_atom": 0.64, "unenhanced_sommerfeld_coefficient_mJ_per_K2_per_mol_of_atoms": 1.52, "density_g_per_cm3": 8.82, "volume_Å3_per_atom": 13.99, "magnetic_order": "none", "dimensions_of_bonding": 3, "is_polar": false, "nearest_neighbours_Å": {"V–Mo": 2.62, "V–Ru": 2.62}, "neighbours": {"V1": "8 Mo at 2.64 Å and 6 V (4 at 3.03 and 2 at 3.06 Å)", "V2": "4 Mo at 2.62 Å, 4 Ru at 2.62 Å and 6 V (5 at 3.03 and 1 at 3.06 Å)", "Mo": "8 V (4 at 2.62 and 4 at 2.64 Å), 1 Ru at 3.03 Å and 5 Mo (4 at 3.03 and 1 at 3.09 Å)", "Ru": "8 V at 2.62 Å, 2 Mo at 3.03 Å and 4 Ru at 3.03 Å"}, "lowest_mixture_of_other_formulas": [{"formula": "V4Mo3Ru", "space_group": "P4/mmm", "share_of_atoms": 0.667, "formation_energy_eV_per_atom": -0.238, "structure_is_by_analogy": true}, {"formula": "V2MoRu", "space_group": "Fm-3m", "share_of_atoms": 0.333, "formation_energy_eV_per_atom": -0.309, "structure_is_from": "the Materials Project"}], "energy_above_that_mixture_meV_per_atom": 25}, "notes_on_the_results": {"notes": ["Another structure of this formula, one from Alexandria in space group Cmmm, lies 22 meV per atom below the crystal. That structure has a formation energy of −0.258 eV per atom and 14.0 Å³ per atom, and is listed with 12 atoms in its primitive cell. On its own mesh of k-points, that structure's gap is zero in r²SCAN.", "No lower state came from starting with parallel or opposed spins."]}, "run_times": {"relaxation_and_ground_state": ["The learned potential PET-OMat, first guess at the structure, which DFT may not use (6 atoms): 12 s on 4 vCPUs (AMD EPYC).", "r²SCAN single point, 19 runs: from 11 s (6 atoms, 392 k-points, light settings) to 41 s (12 atoms, 196 k-points, spin-polarised, light settings) on 4 vCPUs (Intel Xeon), summing to 8.2 min.", "r²SCAN relaxation (6 atoms, 432 k-points, 4 steps): 23 s on 4 vCPUs (Intel Xeon).", "r²SCAN single point with band energies (6 atoms, 486 k-points, bands at 234 k-points): 27 s on 4 vCPUs (Intel Xeon).", "Together these used 37 vCPU-minutes."]}}